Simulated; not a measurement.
{"formula": "BaMg3Rh", "space_group": "Pm-3m", "property": "plasma frequency and Fermi velocity", "method": {"name": "r²SCAN", "program": "The DFT code and BoltzTraP2 26.3.1", "known_error": "In our tests on 28 metals, its plasma frequencies missed the measured ones by 13% in the median and were mostly too high, most of all in the magnets Fe and FeSn, at 1.7 and 2.6 times the measured."}, "notes": ["BoltzTraP2 interpolated the bands from 385 irreducible k-points. The sums over the Fermi surface are at 300 K, without spin–orbit coupling. The plasma frequency is Drude's, unscreened. All electrons are taken to have one mean free path λ, which isn't calculated. Correlations that make electrons heavier are left out."], "structure": {"cell": {"a": 5.13}, "sites": [["Ba", "1a", 0, 0, 0], ["Mg", "3c", 0, 0.5, 0.5], ["Rh", "1b", 0.5, 0.5, 0.5]], "relaxed_in": "r²SCAN", "starting_structure": "a calculated one from the Alexandria database"}, "values": {"plasma_frequency_eV": 4.15, "rms_fermi_velocity_1e5_m_per_s": 5.63, "resistivity_times_mean_free_path_1e-16_ohm_m2": 17.6}, "ground_state": {"method": "r²SCAN", "program": "dft", "energy_above_hull_meV_per_atom": 10, "magnetic_order": "none"}, "notes_on_the_results": {"notes": ["On their own k-mesh, these sums have 0.56 states per eV and atom at the Fermi level."]}, "run_times": {"this_property": ["r²SCAN single point with band energies, 6 runs (5 atoms, 500 k-points): from 9 s (bands at 168 k-points) to 18 s (bands at 320 k-points) on 4 vCPUs (AMD EPYC), summing to 76 s.", "r²SCAN single point with band energies (5 atoms, 500 k-points, bands at 385 k-points): 6 s on 16 vCPUs (AMD EPYC).", "BoltzTraP2, band interpolation and Boltzmann transport, 4 runs (5 atoms, 5 bands): from 8 s (35 irreducible k-points) to 11 s (385 irreducible k-points) on 4 vCPUs (AMD EPYC), summing to 38 s.", "Together these used 9.2 vCPU-minutes."]}}